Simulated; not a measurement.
{"formula": "NbCr", "space_group": "Pm-3m", "property": "relaxed structure and formation energy", "method": {"name": "r²SCAN", "program": "dft", "known_error": "On magnetic metals in our tests, it missed measured formation enthalpies by 0.08 eV per atom and volumes by 2% on average. Its competing phases and elements may have used any of our builds. Put on one zero, their energies agreed within 0.13 meV per atom in nine of ten, but about one magnetic run in fifty ended in another state."}, "notes": ["A learned potential took the relaxation's first steps, and DFT finished it. No distortion of lower symmetry was looked for, except any that an order of spins or orbitals brings, so the crystal may be unstable against one.", "The hull is built from a list of measured and predicted phases of these elements, in the same method. Most of those were relaxed by a learned potential and then loosely by DFT, which in a few left the potential's cell as it was.", "In our tests the cohesive energies of 22 transition metals missed by 0.4 eV per atom on average, and a compound carries its elements' errors in proportion.", "The states at the Fermi level are averaged over about 0.1 eV.", "The formation energy is relative to bcc Nb and antiferromagnetic bcc Cr.", "Our list of phases has no other structure of this formula, so none was compared.", "r²SCAN puts the magnetic metals Cr, Fe and Co too low in energy beside many of their compounds, so one that has been made can seem unstable, most of all where that element is among its competing phases. In our tests, the formation energies of CoSb, Co₂P, Zr₂Co, HfCo₂, FeGe, FeSi and Cr₃Si lay about 0.1 to 0.2 eV per atom above measured ones, but those of Pt's alloys with Cr or Fe (CrPt₃, FePt, FePt₃ and Fe₃Pt) lay about as far below.", "r²SCAN can give a metal moments that are too large, or that the real one lacks, and can choose the wrong order."], "structure": {"cell": {"a": 3.106}, "sites": [["Nb", "1a", 0, 0, 0], ["Cr", "1b", 0.5, 0.5, 0.5]], "relaxed_in": "r²SCAN", "before_relaxation": {"source": "a calculated one from the Alexandria database", "space_group": "Pm-3m", "cell": {"a": 3.104}, "sites": [["Nb", "1a", 0, 0, 0], ["Cr", "1b", 0.5, 0.5, 0.5]]}}, "values": {"formation_energy_eV_per_atom": 0.169, "energy_above_hull_meV_per_atom": 169, "cohesive_energy_eV_per_atom": 4.79, "band_gap_eV": 0.0, "states_at_fermi_level_per_eV_per_atom": 0.97, "unenhanced_sommerfeld_coefficient_mJ_per_K2_per_mol_of_atoms": 2.28, "density_g_per_cm3": 8.03, "volume_Å3_per_atom": 14.98, "magnetic_order": "ferromagnetic", "kind_of_order_is_decided_in_this_method": true, "net_moment_μB_per_formula_unit": 0.76, "dimensions_of_bonding": 3, "is_polar": false, "nearest_neighbours_Å": {"Nb–Cr": 2.69}, "neighbours": {"Nb": "8 Cr at 2.69 Å and 6 Nb at 3.11 Å", "Cr": "8 Nb at 2.69 Å and 6 Cr at 3.11 Å"}, "lowest_mixture_of_other_formulas": [{"formula": "Cr", "share_of_atoms": 0.5}, {"formula": "Nb", "share_of_atoms": 0.5}], "energy_above_that_mixture_meV_per_atom": 169}, "run_times": {"relaxation_and_ground_state": ["The learned potential PET-OMat, first guess at the structure, which DFT may not use (2 atoms): 9 s on 4 vCPUs (AMD EPYC).", "r²SCAN single point, 4 runs (2 atoms, spin-polarised): from 2 s (500 k-points) to 7 s (2,048 k-points, light settings) on 4 vCPUs, summing to 19 s.", "r²SCAN relaxation, 4 runs (spin-polarised): from 11 s (4 atoms, 576 k-points, 5 steps) to 45 s (2 atoms, 3,456 k-points, 6 steps) on 4 vCPUs, summing to 98 s.", "r²SCAN relaxation, 2 runs (spin-polarised, 5 steps): 13 s (8 atoms, 288 k-points) and 17 s (4 atoms, 4,096 k-points) on 16 vCPUs.", "r²SCAN single point, 10 runs (light settings): from 4 s (2 atoms, 2,048 k-points) to 37 s (8 atoms, 512 k-points, spin-polarised) on 4 vCPUs (AMD EPYC), summing to 2.1 min.", "r²SCAN single point (8 atoms, 2,048 k-points, spin-polarised): 20 s on 16 vCPUs (AMD EPYC).", "r²SCAN single point with band energies (2 atoms, 8,192 k-points, bands at 231 k-points, spin-polarised): 10 s on 4 vCPUs (AMD EPYC 9R45).", "Together these used 31 vCPU-minutes."]}}